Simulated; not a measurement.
{"formula": "LaYO3", "space_group": "C2", "property": "relaxed structure and formation energy", "method": {"name": "r²SCAN", "program": "dft", "known_error": "On oxides and halides in our tests, it missed measured formation enthalpies by 0.07 eV per atom and volumes by 1% on average. Its competing phases and elements may have used any of our builds. Put on one zero, their energies agreed within 0.13 meV per atom in nine of ten, but about one magnetic run in fifty ended in another state."}, "notes": ["A learned potential took the relaxation's first steps, and DFT finished it. No distortion of lower symmetry was looked for, except any that an order of spins or orbitals brings, so the crystal may be unstable against one.", "The hull is built from a list of measured and predicted phases of these elements, in the same method. Most of those were relaxed by a learned potential and then loosely by DFT, which in a few left the potential's cell as it was.", "In our tests the cohesive energies of 22 transition metals missed by 0.4 eV per atom on average, and a compound carries its elements' errors in proportion.", "A label such as La1 counts that element's sites, in the structure's order.", "The formation energy is relative to double hcp La, hcp Y (ferromagnetic in r²SCAN, unlike the real metal; the moments lower that metal by about 40 meV per Y atom) and O₂ molecules.", "The gap in r²SCAN is typically 20 to 30% too narrow, by our tests."], "values": {"formation_energy_eV_per_atom": -3.748, "energy_above_hull_meV_per_atom": 29, "cohesive_energy_eV_per_atom": 7.06, "band_gap_eV": 3.79, "gap_is_direct": false, "least_direct_gap_eV": 3.96, "density_g_per_cm3": 5.51, "volume_Å3_per_atom": 16.63, "magnetic_order": "none", "dimensions_of_bonding": 3, "is_polar": true, "nearest_neighbours_Å": {"Y–O": 2.26, "La–O": 2.35}, "neighbours": {"La1, La2, La3, La4 and La5": "6 O at 2.35 to 2.50 Å", "Y1, Y2, Y3, Y4 and Y5": "6 O at 2.26 to 2.38 Å", "O1, O4, O5, O8, O9 and O12": "2 Y at 2.26 to 2.34 Å and 2 La at 2.38 to 2.50 Å", "O2 and O6": "3 Y at 2.27 to 2.38 Å and 1 La at 2.35 to 2.41 Å", "O3, O7 and O11": "1 Y at 2.30 to 2.31 Å and 3 La at 2.38 to 2.47 Å", "O10": "3 Y (1 at 2.33, 1 at 2.35 and 1 at 2.37 Å) and 1 La at 2.43 Å"}, "shortest_distances_of_other_pairs_Å": {"La–Y": 3.59, "Y–Y": 3.59, "La–La": 3.69}, "lowest_mixture_of_other_formulas": [{"formula": "La2O3", "space_group": "P-3m1", "share_of_atoms": 0.5, "formation_energy_eV_per_atom": -3.683, "structure_is_from": "the Materials Project"}, {"formula": "Y2O3", "space_group": "Ia-3", "share_of_atoms": 0.5, "formation_energy_eV_per_atom": -3.871, "structure_is_from": "the Materials Project"}], "energy_above_that_mixture_meV_per_atom": 29}, "structure": {"cell": {"a": 15.567, "b": 10.954, "c": 11.018, "beta": 134.92}, "sites": [["La", "2a", 0, 0, 0], ["La", "2a", 0, 0.4953, 0], ["La", "4c", 0.0269, 0.7777, 0.7741], ["La", "4c", 0.0336, 0.278, 0.2872], ["La", "4c", 0.2481, 0.0284, 0.9665], ["Y", "2b", 0, 0.0614, 0.5], ["Y", "2b", 0, 0.559, 0.5], ["Y", "4c", 0.2437, 0.7788, 0.7382], ["Y", "4c", 0.2484, 0.2778, 0.7458], ["Y", "4c", 0.2487, 0.5279, 0.5343], ["O", "4c", 0.1081, 0.9092, 0.6978], ["O", "4c", 0.1137, 0.411, 0.5221], ["O", "4c", 0.1156, 0.6517, 0.0206], ["O", "4c", 0.1182, 0.1801, 0.7449], ["O", "4c", 0.1216, 0.1498, 0.2201], ["O", "4c", 0.122, 0.6713, 0.4853], ["O", "4c", 0.1276, 0.3681, 0.995], ["O", "4c", 0.1301, 0.8788, 0.2712], ["O", "4c", 0.1473, 0.6387, 0.769], ["O", "4c", 0.1534, 0.1329, 0.5233], ["O", "4c", 0.1536, 0.9119, 0.0278], ["O", "4c", 0.1591, 0.4181, 0.2934]], "relaxed_in": "r²SCAN", "before_relaxation": {"source": "a guess, made by putting other elements into another crystal's structure, and relaxing or resizing it with learned potentials", "space_group": "C2", "cell": {"a": 15.532, "b": 10.955, "c": 10.991, "beta": 134.93}, "sites": [["La", "2a", 0, 0, 0], ["La", "2a", 0, 0.4948, 0], ["La", "4c", 0.0272, 0.7769, 0.7752], ["La", "4c", 0.0319, 0.2768, 0.2847], ["La", "4c", 0.248, 0.0275, 0.967], ["Y", "2b", 0, 0.0601, 0.5], ["Y", "2b", 0, 0.5573, 0.5], ["Y", "4c", 0.2433, 0.7779, 0.737], ["Y", "4c", 0.2484, 0.2768, 0.7452], ["Y", "4c", 0.2485, 0.527, 0.5335], ["O", "4c", 0.1081, 0.9086, 0.698], ["O", "4c", 0.1134, 0.41, 0.5218], ["O", "4c", 0.1156, 0.6507, 0.0214], ["O", "4c", 0.1188, 0.1794, 0.7456], ["O", "4c", 0.1216, 0.149, 0.2193], ["O", "4c", 0.1218, 0.6703, 0.4842], ["O", "4c", 0.1276, 0.367, 0.9955], ["O", "4c", 0.1296, 0.8781, 0.2707], ["O", "4c", 0.1479, 0.6379, 0.7694], ["O", "4c", 0.1535, 0.132, 0.5232], ["O", "4c", 0.1544, 0.911, 0.0289], ["O", "4c", 0.1591, 0.4169, 0.2935]]}}, "notes_on_the_results": {"notes": ["Through its 6 O, each La shares edges with 1 to 4 La and 2 to 5 Y, and corners with 1 to 4 La (La–O–La 120 to 121°) and 2 to 5 Y. Through its 6 O, each Y shares edges with 2 to 4 La and 2 to 4 Y, and corners with 2 to 4 La and 2 to 4 Y (Y–O–Y 124 to 128°).", "Another structure of this formula, one from the Materials Project in space group Pnma, lies 13 meV per atom below the crystal. That structure has a formation energy of −3.761 eV per atom and 15.3 Å³ per atom, and is listed with 20 atoms in its primitive cell. On its own mesh of k-points, that structure's gap is 5.0 eV in r²SCAN. The Materials Project or the COD lists a sample in that space group.", "The relaxed crystal is itself among the listed phases, one built by analogy with a form of TmYO₃.", "No moments survive from a start with parallel spins.", "The band gap is indirect, from the zone-boundary point k = (1, 0, 0) to Γ. The least direct gap lies at Γ. Here k is in the reciprocal axes of the conventional cell."]}, "run_times": {"relaxation_and_ground_state": ["The learned potential PET-MAD, first guess at the structure, which DFT may not use (40 atoms): 18 s on 4 vCPUs (Intel Xeon).", "r²SCAN single point, 2 runs (40 atoms): 19 s (16 k-points, spin-polarised) and 31 s (4×4×4 k-mesh) on 16 vCPUs (AMD EPYC).", "r²SCAN relaxation (40 atoms, 16 k-points, 5 steps): 17 s on 16 vCPUs (AMD EPYC).", "r²SCAN single point with band energies, 3 runs (40 atoms, 16 k-points): from 20 s (bands at 17 k-points) to 63 s (bands at 68 k-points) on 16 vCPUs (AMD EPYC), summing to 1.8 min.", "Together these used 47 vCPU-minutes."]}}